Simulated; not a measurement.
{"formula": "CaZn3O4", "space_group": "Amm2", "property": "Seebeck coefficient against doping and temperature", "of": {"carriers": "electrons"}, "method": {"name": "Boltzmann equation at a constant relaxation time, on r²SCAN's bands with spin–orbit coupling", "program": "The DFT code and BoltzTraP2 26.3.1", "known_error": "In our only tests with gaps over 1 eV in r²SCAN, on three oxides and TiCoSb, whose gaps reach 2.2 eV, it fell short of all 14 measured coefficients, typically by a third."}, "notes": ["BoltzTraP2 interpolated the bands from 189 k-points that symmetry leaves distinct, and misses further points near the edges by about 2 meV.", "Each mass is that of one parabolic band with as many electrons and the same conductivity or Seebeck coefficient.", "The values without an axis are for grains of all orientations side by side.", "While one sign of carrier conducts, the coefficient depends on how the relaxation time changes with energy, and not on its length. The second set of values has scattering in proportion to the density of states, which in doped crystals missed measurements by more, nearly always falling short, and sometimes had the wrong sign.", "The highest power factor is sought among the dopings of 10¹⁷ to 10²¹ per cm³ that give the coefficient the carriers' own sign, and leave the Fermi level within 0.5 eV of the gap.", "Doping only moves the Fermi level in the static crystal's bands, which is crude at 10²¹ per cm³. Phonon drag and polarons are left out, and whether the crystal can be so doped or so heated isn't calculated.", "The remaining notes are on the crystal's structure and ground state.", "The gap of an oxide of Zn, Cd, In or tetravalent Sn in r²SCAN is often half the real one."], "caution": "Some of these results are doubtful; see the notes after them.", "structure": {"cell": {"a": 3.318, "b": 7.494, "c": 8.043}, "sites": [["Ca", "2a", 0, 0, 0], ["Zn", "2a", 0, 0, 0.3939], ["Zn", "4e", 0.5, 0.202, 0.6757], ["O", "2b", 0.5, 0, 0.2429], ["O", "2b", 0.5, 0, 0.8198], ["O", "4d", 0, 0.2042, 0.5461]], "relaxed_in": "r²SCAN", "starting_structure": "a calculated one from the Alexandria database"}, "values": {"net_doping_per_cm3": [1e+18, 1e+19, 1e+20, 1e+21], "seebeck_coefficient_microvolt_per_K": {"300 K": [-320, -141, -39, null], "600 K": [-411, -221, -76, null], "900 K": [-467, -273, -109, null]}, "seebeck_coefficient_with_scattering_by_density_of_states_microvolt_per_K": {"300 K": [-269, -102, -19, null], "600 K": [-358, -171, -41, null], "900 K": [-410, -218, -64, null]}, "seebeck_coefficient_by_axis_microvolt_per_K": {"a": {"300 K": [-320, -141, -39, null], "600 K": [-411, -220, -76, null], "900 K": [-466, -272, -109, null]}, "b": {"300 K": [-320, -142, -39, null], "600 K": [-412, -221, -77, null], "900 K": [-468, -274, -110, null]}, "c": {"300 K": [-320, -141, -39, null], "600 K": [-411, -220, -76, null], "900 K": [-466, -272, -109, null]}}, "conductivity_over_relaxation_time_1e18_per_ohm_m_s": {"300 K": [0.11, 1.0, 8.8, null], "600 K": [0.1, 0.98, 8.6, null], "900 K": [0.094, 0.93, 8.4, null]}, "conductivity_over_relaxation_time_by_axis_1e18_per_ohm_m_s": {"a": {"300 K": [0.11, 1.0, 8.9, null], "600 K": [0.1, 1.0, 8.7, null], "900 K": [0.096, 0.95, 8.5, null]}, "b": {"300 K": [0.11, 1.0, 8.9, null], "600 K": [0.1, 0.98, 8.8, null], "900 K": [0.095, 0.94, 8.5, null]}, "c": {"300 K": [0.1, 1.0, 8.5, null], "600 K": [0.097, 0.96, 8.4, null], "900 K": [0.092, 0.91, 8.2, null]}}, "undoped_seebeck_coefficient_microvolt_per_K": {"900 K": -769}, "undoped_seebeck_coefficient_with_scattering_by_density_of_states_microvolt_per_K": {"900 K": -900}, "undoped_seebeck_coefficient_by_axis_microvolt_per_K": {"a": {"900 K": -700}, "b": {"900 K": -829}, "c": {"900 K": -783}}, "undoped_conductivity_over_relaxation_time_1e18_per_ohm_m_s": {"900 K": 0.00034}, "undoped_conductivity_over_relaxation_time_by_axis_1e18_per_ohm_m_s": {"a": {"900 K": 0.00036}, "b": {"900 K": 0.00033}, "c": {"900 K": 0.00033}}, "undoped_carriers_of_each_sign_per_cm3": {"900 K": 3300000000000000.0}, "fermi_level_above_the_conduction_band_bottom_eV": {"300 K": [-0.03, 0.05, 0.27, null], "600 K": [-0.12, 0.02, 0.26, null], "900 K": [-0.23, -0.04, 0.25, null]}, "conductivity_mass_in_electron_masses": {"300 K": [0.27, 0.27, 0.32, null], "600 K": [0.28, 0.29, 0.33, null], "900 K": [0.3, 0.3, 0.34, null]}, "seebeck_mass_in_electron_masses": {"300 K": [0.26, 0.26, 0.28, null], "600 K": [0.26, 0.27, 0.28, null], "900 K": [0.27, 0.27, 0.29, null]}, "highest_power_factor_over_relaxation_time_1e10_W_per_m_K2_s": {"300 K": 2.1, "600 K": 5.7, "900 K": 10}, "doping_at_that_power_factor_per_cm3": {"300 K": 1e+19, "600 K": 3e+19, "900 K": 7e+19}, "seebeck_coefficient_at_that_power_factor_microvolt_per_K": {"300 K": -136, "600 K": -135, "900 K": -134}, "gap_of_these_bands_eV": 1.68}, "ground_state": {"method": "r²SCAN", "program": "dft", "energy_above_hull_meV_per_atom": 97, "magnetic_order": "none"}, "notes_on_the_results": {"notes": ["The bands have a gap of 1.68 eV, against a gap of 1.68 eV without spin–orbit coupling.", "Within 0.3 eV of their bottom, the conduction bands have minima at Γ (one valley).", "The undoped values hang on the gap, and the coefficient above all on the assumption that electrons and holes have the same relaxation time. At 900 K they hold only for a perfect crystal, since a real one's defects can outnumber so few carriers. At 900 K the coefficient can be tens of μV/K off, since the sums count no state over 18 kT from the Fermi level. At 300 and 600 K the gap is too wide for the sums to give them.", "A null Seebeck coefficient at one doping is where the Fermi level would lie over 0.5 eV beyond the gap, which wasn't calculated."]}, "run_times": {"this_property": ["r²SCAN+SOC single point with band energies, 3 runs (8 atoms, 90 k-points): from 9 s (bands at 31 k-points) to 18 s (bands at 105 k-points) on 16 vCPUs (AMD EPYC), summing to 39 s.", "BoltzTraP2, band interpolation and Boltzmann transport (8 atoms, 14 bands, 189 irreducible k-points): 8 s on 4 vCPUs (AMD EPYC).", "BoltzTraP2, band interpolation and search for valleys (8 atoms, 14 bands, 189 irreducible k-points): 4 s on 4 vCPUs (AMD EPYC).", "Together these used 11 vCPU-minutes."]}}